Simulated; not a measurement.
{"formula": "Li3Rh2PuS6", "space_group": "C2/m", "property": "orbital make-up of the electronic states", "method": {"name": "r²SCAN, with Löwdin's projections of the states", "program": "our DFT code", "known_error": "In our tests on 61 crystals, our DFT code and VASP agreed within 0.05 eV on a centre and 1 point on a share nine times in ten, but another choice of orbitals often changes a share by 10 to 60% of itself, and typically moves a centre by 0.1 eV, or by 0.3 for an early metal's d and 0.7 for a metal's p."}, "notes": ["Our DFT code projects the states on free atoms' orbitals, made orthogonal by Löwdin's method, and our own script averages over energy, so counts and shares are approximate.", "A shell's centre is the mean energy of the middle 80% of its filled states, over all its element's atoms, and its marks are the means around their 10% and 90% points. Its count includes its share of the bonds, so a formally empty shell has one too.", "Energies are from the valence-band top, and states are counted down to −12 eV, or −17 for Pu 6d and S 3p. A shell may have gaps between its marks, so its centre is a mean and needn't be a level. Weight in a distant band can pull a mark far out, and the centre too.", "In reality the 5f states of Pu are much changed by spin–orbit coupling and by correlation, which are left out, so their figures are only a rough guide.", "The shares of the highest filled and the lowest empty state are means over any states that are degenerate with them. Those within 0.3 eV can differ, since a flatter band nearby can outweigh that state.", "The rest of the states lies in shells that aren't named, such as most elements' outer s, or in no orbital, as between the atoms. Most metals' empty p shells aren't projected on, so their neighbours' counts and shares take in part of that weight.", "The d shell of Pu is wide enough to take in part of the neighbours' states, so its weight in the filled states can be too high.", "The remaining notes are on the crystal's structure and ground state.", "A partly filled 5f shell has several states in r²SCAN, and a calculation can end in one that is up to 0.1 eV per atom above the lowest, with another gap and another ranking of the magnetic orders.", "r²SCAN puts the filled 5f levels of plutonium too high and the empty ones too low, so the real gap may be much wider than r²SCAN's.", "The ground state's two gaps alone don't show whether spin–orbit coupling has inverted the bands.", "With spin–orbit coupling a gap in r²SCAN is usually too narrow, unless the bands are inverted, so it needn't be nearer the real one than the gap without.", "r²SCAN can choose the wrong magnetic order, or give one to a crystal that really has none."], "caution": "The crystal's structure or ground state is in some doubt; see the notes after the results.", "values": {"filled_shells": {"Rh 4d": {"electrons_per_atom": 7.8, "centre_eV": -3.44, "lower_mark_eV": -5.8, "upper_mark_eV": -1.6}, "Pu 6d": {"electrons_per_atom": 2.3, "centre_eV": null, "lower_mark_eV": null, "upper_mark_eV": -2.3}, "Pu 5f": {"electrons_per_atom": 5.4, "centre_eV": -0.96, "lower_mark_eV": -2.5, "upper_mark_eV": -0.1}, "S 3p": {"electrons_per_atom": 4.6, "centre_eV": -4.05, "lower_mark_eV": -6.0, "upper_mark_eV": -1.8}}, "shares_within_0.3_eV_of_the_valence_band_top_percent": {"Pu 5f": 83, "S 3p": 7, "Rh 4d": 7, "the rest": 3}, "shares_within_0.3_eV_of_the_conduction_band_bottom_percent": {"Rh 4d": 41, "S 3p": 32, "Pu 5f": 12, "Pu 6d": 2, "the rest": 12}, "shares_of_the_highest_filled_state_percent": {"Pu 5f": 86, "S 3p": 9, "Rh 4d": 2, "the rest": 2}, "shares_of_the_lowest_empty_state_percent": {"Rh 4d": 46, "S 3p": 24, "Pu 5f": 12, "Pu 6d": 2, "the rest": 17}}, "structure": {"cell": {"a": 6.184, "b": 10.701, "c": 6.534, "beta": 108.39}, "sites": [["Li", "2a", 0, 0, 0], ["Li", "4g", 0, 0.3351, 0], ["Rh", "4h", 0, 0.1668, 0.5], ["Pu", "2d", 0, 0.5, 0.5], ["S", "4i", 0.2066, 0, 0.7347], ["S", "8j", 0.237, 0.1866, 0.2688]], "relaxed_in": "r²SCAN", "starting_structure": "a calculated one from the Alexandria database"}, "ground_state": {"method": "r²SCAN", "program": "our DFT code", "energy_above_hull_meV_per_atom": 32, "magnetic_order": "antiferromagnetic"}, "notes_on_the_results": {"notes": ["Part of Pu 6d lies far down, among the s bands, which pull its lower mark down to −14.0 eV, and can pull its centre too, which comes out at −6.39 eV, so neither is given as a value.", "The remaining notes are on the crystal's structure and ground state.", "The ground state's moments on plutonium are the spins alone, without the orbital moments that spin–orbit coupling brings. The real moments on plutonium, and their order, may be quite different, or they may vanish."]}, "run_times": {"this_property": ["Our DFT code, r²SCAN single point with density of states (24 atoms, 75 k-points, 486-point k-mesh for the density of states, spin-polarised): 2.6 min on 16 vCPUs (Intel Xeon)."]}}